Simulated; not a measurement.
{"film": "Pt", "face": "Pt(111)", "precursor": "Pt(MeCp)(CH3)3", "co_reactants": ["O3"], "abbreviations": {"MeCpH": "1-methylcyclopentadiene, C6H8", "MeCp": "methylcyclopentadienyl, C6H7"}, "about": "A calculated cycle of thermal atomic layer deposition (ALD), in growth on one face of the film itself, so it says nothing of nucleation on another material. Its values are calculated, and use a measurement only where they say so. The precursor and the process may never have been tried, and volatility wasn't calculated. * marks an adsorbed species, (g) a gas and (s) a solid. Formulas show which atoms are joined, and no multiple bonds.", "caveat": "In rev-vdW-DF2's tests of this slab with Cl, CO and an adatom, a finer k-mesh than the energies' moved an energy of adsorption by up to 0.02 eV (1.5%), a wider cell (where the site was the same) by 0.03 eV (1.7%), and more held layers by 0.04 eV (2.7%), where the percentages are of those energies' mean size.", "series": ["Thermal ALD on Pt(111) with O3, in which the metal's precursor changes", "Thermal ALD on Pt(111) from Pt(MeCp)(CH3)3, in which the co-reactant changes", "Thermal ALD from Pt(MeCp)(CH3)3 and O3, in which the film or its face changes"], "conditions": "Pt(MeCp)(CH3)3 at 10 Pa for 2 s, then O3 at 100 Pa for 10 s, each followed by 5 s in vacuum.", "method": {"slab": "The slab was cut from the crystal at rev-vdW-DF2's lattice (a = 3.954 Å), and is 6.8 Å thick, with its lowest 50% of atoms held.", "dft": "Plane-wave PAW DFT in our DFT code. Each adsorbed fragment and each step was calculated alone on a slab about 11 to 14 Å wide. Learned potentials proposed poses and paths, and rev-vdW-DF2 gave the structures and the adsorbates' harmonic vibrations. r²SCAN+rVV10, optB88-vdW and RPBE are single points on those. optB88-vdW is close kin to rev-vdW-DF2, so their agreement shows little. RPBE has no dispersion, and can leave a molecule unbound on those structures, which acts as a false barrier to its landing, so its kinetics means little for bulky precursors.", "network": "The steps were listed by rule: the loss of each ligand, the scissions of small fragments, chosen transfers of H and of ligands, and the ways to volatile products. A step outside that list may be faster. A metal complex or silane that any of our cycles doses is taken only in the pose in which it lands, even where a step makes it on the face. Some have a form that is lower by 0.2 to about 2 eV, so such a step can be far too slow. A larger ligand breaks down only by the one or two routes that a rough search with the learned potential PET-MAD found easiest, and takes H in one order. That choice matters: for one Ru precursor, adding other cycles' carbon fragments cut the growth 7 to 600 times, and the precursor's own deposition thousands of times.", "rates": "Harmonic transition-state theory, on the adsorbates' own modes less a saddle's lowest, with those under 50 cm⁻¹ raised to that, and ideal gases with their full entropy. There's no tunnelling, and equivalent paths count once. Diffusion and a molecule's landing in its adsorbed state are assumed to have no barrier. An atom joins or leaves a solid, with no barrier, as a bare adatom. On a flat face a lone one usually lies well above the solid, so the last ligand may leave more easily at a real step or island. A metal atom can also do so with one of the face's O, as at a kink, and in a further run with one halogen. Either can give etching, which may or may not be real. Where DFT's layers of a compound film's own elements, or of Al or Zn, gather into islands, atoms also pass straight between those and the solids, which can speed etching as well as growth, though a step's values are a lone adatom's. Other atoms first have to leave theirs.", "simulation": "Our own mean-field rate equations, with 15 sites a nm² and nothing fitted to measurements, ran from the clean face for up to 100 cycles. Residues can go on building up for thousands, so even a growth that isn't marked as still changing may later fall, or stop. By-products never return, one with a metal, Si or B but no C or H leaves no faster than its vapour pressure in that functional allows (where it isn't also a reactant, and the calculated solids and 100 Pa of O2 can make it up; RPBE's is often many powers of ten above the others', and can give false etching), and the face keeps its structure. In a cycle, residues stay on top and block the face, and a solid that their chemical potentials favour is only noted. The precursor was also run by itself, on the steps that all its cycles on this face share, and once more with its metal's carbides, nitrides, oxides and phosphides free to grow and one atomic layer of the film within reach. Any carbon of its own can also become graphite, with no barrier, in a third such run, and in no other. In those three its own O, and its N except on a nitride, are crowded as its other fragments are. No other solid has a surface of its own, so the model can miss the growth of an oxide that ends a real window. The cycles ended sooner only where they repeated exactly, or were very slow to integrate. Any others are marked as still changing if their deposit varied by over 5% plus 0.005 atoms a nm² in the last 30, unless they swing. A swing's mean can depend on the time steps. Bare foreign adatoms that are under 1e-20 a site name no solid, unless the face also holds islands of them, or bare carbon chains.", "crowding": "A fragment's binding weakens as in DFT's layers of it, or of one with the same two or more atoms other than H, and steeply beyond the densest, which a small cell can make too sharp for a large ligand. Any other, and NH3, is raised by the layer's spreading pressure times its van der Waals footprint, and if it's volatile by at most its binding. Any attraction in DFT's layers is left out, unless single atoms gather into islands. A gas with a calculated vapour pressure counts as volatile above 1e-4 Pa, a sharp switch that can itself start or stop the growth. Only this cycle's own layers lend their curves, so another cycle on this face may crowd the same fragment differently. A molecule that may lie on top of the layer takes almost no room, so one that evaporates slowly can pile up past a layer. A metal complex's saddle is raised as its reactants are, and any other by the mean of its two sides. There are no hydrogen bonds between unlike species, so NH3 and H2O are hindered too much. In 5678 of our rev-vdW-DF2 calculations of a fragment or a saddle in a layer of another, made after this rule was chosen, the mean rise was 0.52 eV, and 0.80 eV by this rule, whose mean error was 0.50 eV (77% of the rises' mean size). 40% of those layers were of O, CO, Cl or F, and 75% on pure metals. A full layer can jam, since a step's products need their whole size in it, which can give a false lack of growth. Growth can be very sensitive to those sizes: making one residue 7% smaller cut one cycle's a hundredfold, and giving fragments that differ only in H their own sizes, in place of one, moved some onsets by over 200 K, in several functionals alike. The model also assumes that H crowds only H, that bare metal atoms crowd only each other, that a co-reactant's own O, N, halogen, Si, B, Al or Zn species crowd only each other (but for O beside a halide or oxide precursor), and that all the rest crowd each other. In DFT's layers those groups do crowd each other. The assumption stands in for a real layer's defects and for reactions on top of it, so the groups' amounts can add up to more than a real face holds. One further run has a single group. Where a layer was calculated in two cells, and its lone fragment binds more strongly in the wider one than in the narrower, that gain is left out, as is any smaller repulsion."}, "checks_against_measurements": ["This model missed our pass mark against published processes (70% of each outcome right, and temperatures within 50 K, better than guessing their median and 75% in order). So did an earlier version, whose cases guided its changes. It ran at its own doses, on flat faces, and is fitted to no case, but wasn't built blind to any. Growth counted, self-limited or not, at any temperature that the paper tried, unless one foreign solid stayed favoured. The figures are rev-vdW-DF2's. Its new cases are too few for a pass. Of 6 processes that grew the metal, it grew it in 3, but all of those are just old cases with one more dose. In 6 that grew an oxide or a nitride, it grew no metal, but nothing else either. For 7 precursors, its temperatures of decomposition were a mean 219 K from the published ones (42% of the absolute temperature; +162 K with its sign), or 120 K (23%; +40 K) if their carbon can become graphite, against 85 K for guessing their median. Many of the published ones are only upper bounds, and one is disputed. On the old cases, which are no test of the changes, it grew the metal in 19 of the 24 that did (RPBE in 4, and rev-vdW-DF2 in 2 if every adsorbate crowds every other), and wrongly in 3 of the 11 that didn't. It was off by 78 K (16%; +58 K) in 18 lowest reported temperatures of growth, against 47 K for guessing, and by 267 K (50%; +255 K) in 8 of decomposition, or 126 K (24%; +37 K) with graphite, against 86 K. Temperatures outside 50 to 650 °C count as those ends, and without graphite 9 of the 15 precursors didn't decompose below 650 °C. Most of the processes that grew the metal burn the ligands of Ru, Rh or Ir, and none confirms the model's growth from a chloride, or of a silicide or an aluminide.", "The model also missed our pass mark on published processes for Co, Cu, Ni, Pt, W and four nitrides, with no silicide or aluminide among them. They were listed beforehand, but the model was then changed after runs on closely related cycles, and a few weren't calculated. In rev-vdW-DF2 it grew the metal in 13 of 15 that did (7 if every adsorbate crowds every other, and 4 in RPBE), though two of those were only a Cu precursor's own decomposition. The count stayed at 13 until more of nitrogen's steps were added, which made it 14, but that came after these results had been seen, so the gain is no test. It grew the metal in just 2 of 12 more that had been set aside as poorer tests. It grew a conducting nitride in 2 of 10 that did, and only from 450 °C. Of 28 that gave an oxide, another nitride or nothing, it wrongly grew the conductor in 11 (4 with that crowding), and nothing in 14. With O₂ or O₃ as the only co-reactant, all 12 processes of Co, Cu, Ni and W really gave oxides, but it gave the metal in 7. It was off by a mean 122 K (23% of the absolute temperature; +89 K with its sign) in 11 lowest reported temperatures of growth, most of all on the nitrides, against 79 K for guessing their median. In 11 temperatures of decomposition, many only bounds and none on Cu or Ni, it was off by 264 K (51%; +264 K), or 135 K (26%; +84 K) with graphite, against 66 K. Those figures count as 650 °C the 2 that didn't grow below that, and the 7 that didn't decompose (1 with graphite).", "Against the tabulated enthalpies of 26 whole reactions of 12 precursors (halides, carbonyls and RuO₄), for each molecule of precursor, the mean absolute error was 1.57 eV (47% of the mean size) in rev-vdW-DF2, 1.59 (47%) in r²SCAN+rVV10, 1.94 (57%) in optB88-vdW and 1.76 (52%) in RPBE. Every one was too far uphill in every method, so the methods' spread doesn't show this error. VASP repeated three of them in all but RPBE, and was a further 0.05 to 0.36 eV uphill (2% to 13% of the error). In rev-vdW-DF2, 93 differences between them of over 0.3 eV (5.1 on average) were 15% off, and 95% had the right sign. So rev-vdW-DF2 missed our pass mark (0.5 eV and 15%). For 3 that burn two precursors' ligands, the mean absolute error was 5.53 eV (8.9% of the mean size) in rev-vdW-DF2, 4.46 (7.1%) in r²SCAN+rVV10, 5.67 (9.1%) in optB88-vdW and 4.88 (7.8%) in RPBE. So rev-vdW-DF2 missed our pass mark (the same).", "Against 15 barriers of small molecules on Ru, Rh, Ir and NiAl, derived from measurements (three are those of functionals that match molecular beams, one of them RPBE), the mean absolute error was 0.41 eV (46% of the mean size) in rev-vdW-DF2, 0.50 (55%) in r²SCAN+rVV10, 0.35 (39%) in optB88-vdW and 0.16 (18%) in RPBE. On average rev-vdW-DF2 put the 7 from the gas 0.56 eV (77%) too low, the 5 splittings on the surface 0.29 eV (31%) too low and the 3 recombinations 0.28 eV (22%) too high. In rev-vdW-DF2, 29 differences between them of over 0.2 eV (0.87 on average) were 58% off, and 86% had the right sign. So rev-vdW-DF2 missed our pass mark (0.2 eV and 25%, with differences under 50% off and 85% right in sign). RPBE met it. Trends between faces are barely tested. No measured case had a halogen, a precursor or a large ligand, or was on Mo or a silicide.", "Against 9 binding energies of H, O and small molecules on Ru, Rh and Ir, derived from measurements, the mean absolute error was 0.33 eV (29% of the mean size) in rev-vdW-DF2, 0.49 (43%) in r²SCAN+rVV10, 0.33 (29%) in optB88-vdW and 0.29 (25%) in RPBE. In rev-vdW-DF2, all of them were too strong. RPBE's error is mostly that of NH₃ and two alkanes, which it binds too weakly or not at all. In rev-vdW-DF2, 7 differences between them of over 0.2 eV (0.61 on average) were 25% off, and 100% had the right sign. So rev-vdW-DF2 missed our pass mark (0.2 eV and 25%, with differences under 50% off and 85% right in sign). Trends between faces are barely tested. No measured case had a halogen, a precursor or a large ligand, or was on Mo or a compound."], "this_network": {"fragments": 97, "steps": {"with a saddle": 167, "with no saddle on their lowest proposed path": 4, "with an estimated top": 5, "left out for want of a value": 1}, "layers": 11, "left_out": ["CH3OH* → CH3* + OH*"]}, "how_steps_are_given": "Each functional's list is the reaction energy and the barrier (electronic, in eV), and log10 of the rate constant per second at 200, 300 and 400 °C. All are for the bare face, and count from reactants that lie apart, so crowding changes them. A rate is the constant times each reactant's coverage, and a landing's is for one site at its dose's pressure. The bonds and the prefactor are rev-vdW-DF2's, and the prefactor goes with the electronic barrier at 300 °C. The lists of fastest steps rank only scissions, chosen transfers and desorption, and not additions or most other reverse steps, which may be faster.", "cycle": {"simulation": "rev-vdW-DF2's at 275 °C", "outcome": "self-limited growth", "its last cycle's balance for each Pt atom, to two figures, without traces but with side reactions, which an endless supply of gas can make huge": "Pt(MeCp)(CH3)3(g) + 1.5e+06 O3(g) → Pt(s) + 8.6 CO2(g) + 0.06 CO(g) + 3.5 H2(g) + 2.3e+06 O2(g) + 0.34 CH4(g) + 3.8 H2O(g)", "route": "One closed route along that cycle's net flows, for one unit of Pt. Others run beside it, so its net reaction needn't be the balance.", "net": {"reaction": "Pt(MeCp)(CH3)3(g) + 41/2 O3(g) → Pt(s) + 9 CO2(g) + 11/2 H2(g) + 41/2 O2(g) + 5/2 H2O(g)", "electronic energy, and free energy at 200, 300 and 400 °C with each gas at 1 bar, in eV": {"rev-vdW-DF2": [-68.56, -79.34, -81.47, -83.56], "r²SCAN+rVV10": [-77.79, -88.57, -90.7, -92.8], "optB88-vdW": [-69.75, -80.53, -82.66, -84.75], "RPBE": [-71.31, -82.09, -84.22, -86.31]}, "agreement": "The functionals agree on the sign at 300 °C, where they differ by up to 9.23 eV, or 11% of its mean size.", "by_other_methods": {"about": "Enthalpy at 298 K, partly from measurement. The gases and the solid's free atoms are in each method, in Gaussians, with rev-vdW-DF2's vibrations. The atoms condense by their elements' measured enthalpies of sublimation (CRC Handbook, 2000), and a compound forms from its elements in rev-vdW-DF2. It has no spin–orbit coupling, whose lowering of a heavy atom would put deposition further downhill. No rate or simulation uses it. Against the tabulated enthalpies of 12 reductions of gaseous halides and oxides by H₂, the mean absolute error was 0.46 eV (20% of the mean size) in ωB97M-V, 0.55 (23%) in ωB97M(2) and 0.35 (15%) in CCSD(T). So ωB97M-V missed our pass mark (0.5 eV and 15%). On the 26 reactions by which the slabs' methods were checked, the mean absolute error was 0.72 eV (21% of the mean size) in ωB97M-V, 0.85 (25%) in ωB97M(2) and 0.32 (9.4%) in CCSD(T). On the 3 that burn ligands, the mean absolute error was 1.68 eV (2.7% of the mean size) in ωB97M-V, 1.68 (2.7%) in ωB97M(2) and 0.32 (2.1%) in CCSD(T) (on the 1 that gave a value). No scored case had Rh or Ir.", "enthalpy_at_25_°C_eV": {"CCSD(T)": -76.64, "ωB97M-V": -82.98, "ωB97M(2)": -81.92}}}, "doses": [{"dose": "Pt(MeCp)(CH3)3", "sum": "Pt(MeCp)(CH3)3(g) → Pt(s) + CCHCHCHC* + CCHCHC* + 11/2 H2(g)", "steps": [{"step": "Pt(MeCp)(CH3)3(g) → Pt(MeCp)(CH3)3*", "rev-vdW-DF2": [-1.46, 0.0, 3.7, 3.6, 3.6], "r²SCAN+rVV10": [-1.87, 0.0, 3.7, 3.6, 3.6], "optB88-vdW": [-1.49, 0.0, 3.7, 3.6, 3.6], "RPBE": [0.25, 0.25, -5.0, -4.4, -4.0]}, {"step": "Pt(MeCp)(CH3)3* → Pt(CH3)3* + (MeCp)*", "rev-vdW-DF2": [-2.26, 0.48, 8.1, 8.9, 9.5], "r²SCAN+rVV10": [-2.55, 0.44, 8.6, 9.3, 9.8], "optB88-vdW": [-2.19, 0.44, 8.6, 9.3, 9.8], "RPBE": [-1.66, 6.4, 7.5, 8.3], "bonds_at_the_saddle": "Pt–C 3.25 Å", "log10_prefactor": 13.1}, {"step": "(MeCp)* → cyclo[C(CH2)CHCHCHCH]* + H*", "rev-vdW-DF2": [-0.33, 0.77, 6.5, 7.7, 8.6], "r²SCAN+rVV10": [-0.47, 0.73, 6.9, 8.0, 8.8], "optB88-vdW": [-0.24, 0.86, 5.5, 6.9, 7.9], "RPBE": [-0.11, 0.94, 4.6, 6.1, 7.2], "bonds_at_the_saddle": "C–H 1.46 Å", "log10_prefactor": 14.4}, {"step": "cyclo[C(CH2)CHCHCHCH]* → cyclo[C(CH2)CCHCHCH]* + H*", "rev-vdW-DF2": [0.83, 1.46, -1.2, 1.3, 3.0], "r²SCAN+rVV10": [0.72, 1.42, -0.8, 1.6, 3.3], "optB88-vdW": [0.95, 1.58, -2.5, 0.2, 2.1], "RPBE": [0.94, 1.59, -2.6, 0.1, 2.0], "bonds_at_the_saddle": "C–H 1.69 Å", "log10_prefactor": 14.1}, {"step": "cyclo[C(CH2)CCHCHCH]* → cyclo[C(CH)CCHCHCH]* + H*", "rev-vdW-DF2": [0.31, 0.97, 4.6, 6.2, 7.4], "r²SCAN+rVV10": [0.28, 1.0, 4.3, 5.9, 7.1], "optB88-vdW": [0.33, 0.98, 4.4, 6.1, 7.2], "RPBE": [0.2, 0.88, 5.6, 7.0, 8.0], "bonds_at_the_saddle": "C–H 1.54 Å", "log10_prefactor": 14.7}, {"step": "cyclo[C(CH)CCHCHCH]* → CHCCHCHCHC*", "rev-vdW-DF2": [-0.51, 0.99, 3.4, 5.2, 6.5], "r²SCAN+rVV10": [-0.51, 1.03, 3.0, 4.9, 6.2], "optB88-vdW": [-0.55, 1.01, 3.2, 5.0, 6.3], "RPBE": [-0.69, 0.97, 3.6, 5.4, 6.6], "bonds_at_the_saddle": "C–C 2.02 Å", "log10_prefactor": 13.9}, {"step": "CHCCHCHCHC* → CCHCHCHC* + CH*", "rev-vdW-DF2": [-0.51, 1.11, 1.9, 3.9, 5.3], "r²SCAN+rVV10": [-0.69, 1.06, 2.4, 4.3, 5.6], "optB88-vdW": [-0.43, 1.19, 1.0, 3.2, 4.7], "RPBE": [-0.38, 1.2, 0.9, 3.1, 4.6], "bonds_at_the_saddle": "C–C 1.91 Å", "log10_prefactor": 13.6}, {"step": "Pt(CH3)3* → Pt(CH3)2* + CH3*", "rev-vdW-DF2": [-0.18, 0.66, 6.1, 7.2, 8.0], "r²SCAN+rVV10": [-0.26, 0.62, 6.6, 7.6, 8.3], "optB88-vdW": [-0.16, 0.71, 5.6, 6.8, 7.7], "RPBE": [-0.17, 0.88, 3.8, 5.3, 6.4], "bonds_at_the_saddle": "Pt–C 2.17 Å", "log10_prefactor": 13.0}, {"step": "Pt(CH3)2* → Pt(CH3)* + CH3*", "note": "Its lowest proposed path had no saddle. Any further barrier is the height of a pose on that path over the lowest one.", "rev-vdW-DF2": [-0.04, 0.41, 8.5, 9.1, 9.6], "r²SCAN+rVV10": [-0.14, 0.34, 9.2, 9.8, 10.2], "optB88-vdW": [-0.01, 0.45, 8.0, 8.8, 9.3], "RPBE": [0.06, 0.61, 6.4, 7.4, 8.2], "log10_prefactor": 12.8}, {"step": "Pt(CH3)* → Pt* + CH3*", "note": "Its lowest proposed path had no saddle. Any further barrier is the height of a pose on that path over the lowest one.", "rev-vdW-DF2": [0.22, 5.6, 6.7, 7.5], "r²SCAN+rVV10": [0.2, 5.6, 6.8, 7.6], "optB88-vdW": [0.18, 5.6, 6.8, 7.5], "RPBE": [0.38, 0.86, 3.3, 4.8, 5.9], "log10_prefactor": 12.4}, {"step": "CH3* → CH2* + H*", "times": "3", "rev-vdW-DF2": [0.09, 0.7, 5.6, 6.7, 7.5], "r²SCAN+rVV10": [-0.02, 0.63, 6.4, 7.3, 8.0], "optB88-vdW": [0.22, 0.83, 4.2, 5.6, 6.5], "RPBE": [0.28, 0.88, 3.7, 5.2, 6.2], "bonds_at_the_saddle": "C–H 1.54 Å", "log10_prefactor": 12.9}, {"step": "CH2* → CH* + H*", "times": "3", "rev-vdW-DF2": [-0.62, 0.18, 12.1, 12.3, 12.4], "r²SCAN+rVV10": [-0.77, 0.08, 13.0, 13.1, 13.1], "optB88-vdW": [-0.5, 0.28, 11.0, 11.3, 11.6], "RPBE": [-0.52, 0.27, 11.2, 11.5, 11.7], "bonds_at_the_saddle": "C–H 1.35 Å", "log10_prefactor": 13.9}, {"step": "CH* → C* + H*", "rev-vdW-DF2": [0.46, 1.2, 1.6, 3.6, 5.1], "r²SCAN+rVV10": [0.29, 1.1, 2.6, 4.5, 5.8], "optB88-vdW": [0.55, 1.3, 0.5, 2.8, 4.4], "RPBE": [0.61, 1.36, -0.1, 2.2, 3.9], "bonds_at_the_saddle": "C–H 1.54 Å", "log10_prefactor": 14.2}, {"step": "2 CH* → C2H2*", "note": "Its lowest proposed path had no saddle. Any further barrier is the height of a pose on that path over the lowest one.", "rev-vdW-DF2": [0.65, 1.58, -3.9, -0.9, 1.2], "r²SCAN+rVV10": [0.79, 1.68, -5.0, -1.8, 0.4], "optB88-vdW": [0.61, 1.58, -3.9, -0.9, 1.2], "RPBE": [0.66, 1.61, -4.2, -1.2, 0.9], "log10_prefactor": 13.0}, {"step": "C2H2* + C* → CHCHC*", "rev-vdW-DF2": [0.11, 1.41, -1.6, 1.0, 2.8], "r²SCAN+rVV10": [0.22, 1.59, -3.5, -0.6, 1.5], "optB88-vdW": [0.08, 1.36, -1.1, 1.4, 3.2], "RPBE": [0.05, 1.35, -0.9, 1.5, 3.3], "bonds_at_the_saddle": "C–C 2.11 Å", "log10_prefactor": 13.4}, {"step": "CHCHC* + CH* → CHCHCHC*", "rev-vdW-DF2": [0.14, 1.3, -0.8, 1.6, 3.3], "r²SCAN+rVV10": [0.37, 1.46, -2.4, 0.3, 2.2], "optB88-vdW": [-0.01, 1.34, -1.1, 1.3, 3.1], "RPBE": [-0.04, 1.37, -1.4, 1.1, 2.9], "bonds_at_the_saddle": "C–C 2.03 Å", "log10_prefactor": 13.1}, {"step": "CHCHCHC* → CCHCHC* + H*", "rev-vdW-DF2": [-0.17, 0.46, 9.1, 9.7, 10.2], "r²SCAN+rVV10": [-0.39, 0.29, 10.9, 11.2, 11.5], "optB88-vdW": [0.06, 0.71, 6.5, 7.6, 8.4], "RPBE": [0.11, 0.77, 5.8, 7.1, 7.9], "bonds_at_the_saddle": "C–H 1.51 Å", "log10_prefactor": 13.8}, {"step": "2 H* → H2*, with no saddle by assumption", "times": "11/2", "note": "Many starts of H2* fell apart as they relaxed on the learned potential PET-MAD, so the simulation lets it split and rejoin with no saddle, beside any path that has one. DFT didn't test that.", "reaction_energy_eV": {"rev-vdW-DF2": 0.86, "r²SCAN+rVV10": 1.13, "optB88-vdW": 0.69, "RPBE": 0.65}}, {"step": "H2* → H2(g)", "times": "11/2", "rev-vdW-DF2": [0.06, 0.06, 11.6, 11.6, 11.5], "r²SCAN+rVV10": [0.08, 0.08, 11.4, 11.4, 11.3], "optB88-vdW": [0.07, 0.07, 11.5, 11.5, 11.4], "RPBE": [-0.04, 0.0, 12.7, 12.4, 12.3], "log10_prefactor": 12.1}, {"step": "Pt* → Pt(s)", "reaction_energy_eV": {"rev-vdW-DF2": -1.16, "r²SCAN+rVV10": -1.13, "optB88-vdW": -1.11, "RPBE": -1.03}}]}, {"dose": "O3", "sum": "CCHCHCHC* + CCHCHC* + 41/2 O3(g) → 9 CO2(g) + 41/2 O2(g) + 5/2 H2O(g)", "steps": [{"step": "O3(g) → O3*", "times": "41/2", "rev-vdW-DF2": [-1.86, 0.0, 5.1, 5.0, 5.0], "r²SCAN+rVV10": [-2.28, 0.0, 5.1, 5.0, 5.0], "optB88-vdW": [-1.93, 0.0, 5.1, 5.0, 5.0], "RPBE": [-1.02, 0.0, 5.1, 5.0, 5.0]}, {"step": "O3* → O2* + O*, with no saddle by assumption", "times": "41/2", "note": "Many starts of O3* fell apart as they relaxed on the learned potential PET-MAD, so the simulation lets it split and rejoin with no saddle, beside any path that has one. DFT didn't test that.", "reaction_energy_eV": {"rev-vdW-DF2": -1.66, "r²SCAN+rVV10": -1.98, "optB88-vdW": -1.62, "RPBE": -1.3}}, {"step": "CCHCHCHC* + O* → CCHCHCHCO*", "rev-vdW-DF2": [-0.6, 1.66, -4.6, -1.5, 0.7], "r²SCAN+rVV10": [-0.52, 1.86, -6.7, -3.3, -0.8], "optB88-vdW": [-0.57, 1.63, -4.3, -1.3, 0.9], "RPBE": [-0.7, 1.58, -3.7, -0.8, 1.3], "bonds_at_the_saddle": "C–O 1.90 Å", "log10_prefactor": 13.1}, {"step": "CCHCHCHCO* → CHCHCHC* + CO*", "rev-vdW-DF2": [-0.48, 0.55, 8.4, 9.4, 10.1], "r²SCAN+rVV10": [-0.53, 0.68, 7.1, 8.3, 9.2], "optB88-vdW": [-0.52, 0.42, 9.8, 10.6, 11.1], "RPBE": [-0.6, 0.33, 10.8, 11.4, 11.8], "bonds_at_the_saddle": "C–C 2.06 Å", "log10_prefactor": 14.3}, {"step": "CHCHCHC* + O* → CCHCHCHO*", "rev-vdW-DF2": [-0.49, 1.08, 1.7, 3.6, 5.1], "r²SCAN+rVV10": [-0.41, 1.25, -0.2, 2.1, 3.7], "optB88-vdW": [-0.47, 1.08, 1.6, 3.6, 5.0], "RPBE": [-0.51, 1.11, 1.3, 3.4, 4.8], "bonds_at_the_saddle": "C–O 2.26 Å", "log10_prefactor": 13.1}, {"step": "CCHCHCHO* → CCHCHCO* + H*", "rev-vdW-DF2": [-0.46, 0.45, 9.7, 10.3, 10.8], "r²SCAN+rVV10": [-0.4, 0.5, 9.2, 9.9, 10.4], "optB88-vdW": [-0.5, 0.51, 9.0, 9.8, 10.3], "RPBE": [-0.77, 0.36, 10.6, 11.1, 11.5], "bonds_at_the_saddle": "C–H 1.56 Å", "log10_prefactor": 14.3}, {"step": "CCHCHC* + O* → CCHCHCO*", "rev-vdW-DF2": [-0.78, 1.65, -3.8, -0.8, 1.4], "r²SCAN+rVV10": [-0.42, 2.03, -7.9, -4.1, -1.5], "optB88-vdW": [-1.03, 1.51, -2.3, 0.4, 2.4], "RPBE": [-1.4, 1.39, -1.1, 1.5, 3.3], "bonds_at_the_saddle": "C–O 1.97 Å", "log10_prefactor": 13.7}, {"step": "CCHCHCO* → CHCHC* + CO*", "times": "2", "rev-vdW-DF2": [-0.48, 0.82, 4.9, 6.4, 7.4], "r²SCAN+rVV10": [-0.74, 0.72, 6.0, 7.2, 8.1], "optB88-vdW": [-0.28, 0.94, 3.6, 5.3, 6.4], "RPBE": [-0.19, 1.04, 2.6, 4.4, 5.7], "bonds_at_the_saddle": "C–C 2.10 Å", "log10_prefactor": 13.6}, {"step": "CHCHC* + O* → CCHCHO*", "times": "2", "rev-vdW-DF2": [-0.84, 1.17, 0.9, 3.1, 4.6], "r²SCAN+rVV10": [-0.65, 1.36, -1.1, 1.4, 3.1], "optB88-vdW": [-0.93, 1.13, 1.3, 3.4, 4.8], "RPBE": [-1.1, 1.12, 1.4, 3.5, 4.9], "bonds_at_the_saddle": "C–O 2.51 Å", "log10_prefactor": 13.3}, {"step": "CCHCHO* → CCHCO* + H*", "times": "2", "rev-vdW-DF2": [-0.35, 0.56, 8.8, 9.7, 10.3], "r²SCAN+rVV10": [-0.41, 0.59, 8.6, 9.4, 10.1], "optB88-vdW": [-0.26, 8.0, 9.0, 9.7], "RPBE": [-0.38, 0.51, 9.4, 10.2, 10.7], "bonds_at_the_saddle": "C–H 1.50 Å", "log10_prefactor": 14.6}, {"step": "CCHCO* → CHC* + CO*", "times": "2", "rev-vdW-DF2": [0.0, 0.87, 5.2, 6.7, 7.8], "r²SCAN+rVV10": [-0.14, 0.86, 5.3, 6.8, 7.9], "optB88-vdW": [0.07, 0.85, 5.3, 6.9, 7.9], "RPBE": [0.09, 0.89, 5.0, 6.6, 7.7], "bonds_at_the_saddle": "C–C 2.21 Å", "log10_prefactor": 14.4}, {"step": "CHC* + O* → CHCO*", "times": "2", "rev-vdW-DF2": [-1.59, 1.23, -0.4, 1.9, 3.5], "r²SCAN+rVV10": [-1.31, 1.42, -2.4, 0.3, 2.1], "optB88-vdW": [-1.7, 1.2, -0.1, 2.2, 3.8], "RPBE": [-2.02, 1.18, 0.2, 2.4, 3.9], "bonds_at_the_saddle": "C–O 2.05 Å", "log10_prefactor": 12.8}, {"step": "CHCO* → CO* + CH*", "times": "2", "rev-vdW-DF2": [-1.0, 0.75, 6.0, 7.4, 8.3], "r²SCAN+rVV10": [-1.16, 0.69, 6.7, 7.9, 8.8], "optB88-vdW": [-0.95, 0.79, 5.6, 7.0, 8.0], "RPBE": [-0.95, 5.9, 7.3, 8.2], "bonds_at_the_saddle": "C–C 1.87 Å", "log10_prefactor": 13.9}, {"step": "O2* → O2(g)", "times": "41/2", "rev-vdW-DF2": [0.86, 0.86, 8.1, 9.6, 10.6], "r²SCAN+rVV10": [0.94, 0.94, 7.3, 8.9, 10.1], "optB88-vdW": [0.85, 0.85, 8.3, 9.8, 10.8], "RPBE": [0.02, 0.02, 13.0, 13.1, 13.1], "log10_prefactor": 17.2}, {"step": "CH* + O* → HCO*", "times": "2", "rev-vdW-DF2": [-0.27, 1.68, -4.6, -1.5, 0.7], "r²SCAN+rVV10": [0.0, 1.9, -6.9, -3.4, -0.9], "optB88-vdW": [-0.39, 1.69, -4.7, -1.5, 0.7], "RPBE": [-0.67, 1.65, -4.2, -1.2, 1.0], "bonds_at_the_saddle": "C–O 1.88 Å", "log10_prefactor": 13.3}, {"step": "HCO* → CO* + H*", "times": "2", "rev-vdW-DF2": [-1.01, 0.27, 10.5, 10.8, 11.0], "r²SCAN+rVV10": [-1.18, 0.26, 10.6, 10.9, 11.1], "optB88-vdW": [-0.87, 0.32, 9.9, 10.3, 10.6], "RPBE": [-0.85, 0.33, 9.9, 10.3, 10.6], "bonds_at_the_saddle": "C–H 1.26 Å", "log10_prefactor": 13.2}, {"step": "CO* + O* → CO2*", "times": "9", "rev-vdW-DF2": [-0.09, 1.02, 2.1, 4.0, 5.4], "r²SCAN+rVV10": [0.17, 1.14, 0.8, 3.0, 4.5], "optB88-vdW": [-0.21, 0.98, 2.5, 4.4, 5.7], "RPBE": [-0.72, 0.95, 2.9, 4.7, 6.0], "bonds_at_the_saddle": "O–C 1.96 Å", "log10_prefactor": 13.0}, {"step": "CO2* → CO2(g)", "times": "9", "rev-vdW-DF2": [0.17, 0.17, 12.3, 12.5, 12.6], "r²SCAN+rVV10": [0.26, 0.26, 11.4, 11.7, 11.9], "optB88-vdW": [0.23, 0.23, 11.7, 12.0, 12.2], "RPBE": [-0.1, 0.0, 13.0, 13.1, 13.1], "log10_prefactor": 14.0}, {"step": "H* + O* → OH*", "times": "5/2", "rev-vdW-DF2": [0.03, 1.01, 2.4, 4.3, 5.7], "r²SCAN+rVV10": [0.15, 1.2, 0.3, 2.6, 4.2], "optB88-vdW": [-0.04, 0.97, 2.8, 4.7, 6.0], "RPBE": [-0.11, 0.94, 3.2, 5.0, 6.2], "bonds_at_the_saddle": "O–H 1.64 Å", "log10_prefactor": 13.2}, {"step": "OH* + H* → H2O*", "times": "5/2", "rev-vdW-DF2": [-0.59, 0.3, 9.9, 10.5, 10.9], "r²SCAN+rVV10": [-0.45, 0.45, 8.3, 9.2, 9.8], "optB88-vdW": [-0.66, 0.25, 10.4, 10.9, 11.3], "RPBE": [-0.82, 0.18, 11.2, 11.5, 11.8], "bonds_at_the_saddle": "O–H 1.67 Å", "log10_prefactor": 13.1}, {"step": "H2O* → H2O(g)", "times": "5/2", "rev-vdW-DF2": [0.4, 0.4, 11.0, 11.5, 11.9], "r²SCAN+rVV10": [0.54, 0.54, 9.5, 10.3, 10.8], "optB88-vdW": [0.41, 0.41, 10.9, 11.5, 11.8], "RPBE": [-0.01, 0.0, 13.0, 13.1, 13.1], "log10_prefactor": 15.1}]}]}, "competing_reactions": {"fastest_steps_of_each_reactant_and_ligand": {"Pt(MeCp)(CH3)3*": [{"step": "Pt(MeCp)(CH3)3* → Pt(CH3)3* + (MeCp)*", "values": "as above"}, {"step": "Pt(MeCp)(CH3)3* + H* → Pt(CH3)3* + MeCpH*", "note": "Its top isn't a converged saddle, but is held where a learned potential's was.", "rev-vdW-DF2": [-2.1, 5.7, 7.1, 8.0], "r²SCAN+rVV10": [-2.27, 0.72, 6.2, 7.4, 8.3], "optB88-vdW": [-2.15, 0.8, 5.3, 6.7, 7.7], "RPBE": [-1.64, 1.05, 2.6, 4.5, 5.8], "log10_prefactor": 13.8}, {"step": "Pt(MeCp)(CH3)3* → Pt(cyclo[C(CH2)CHCHCHCH])(CH3)3* + H*", "rev-vdW-DF2": [-1.36, 0.82, 5.7, 7.0, 8.0], "r²SCAN+rVV10": [-1.67, 0.84, 5.5, 6.9, 7.9], "optB88-vdW": [-1.22, 0.84, 5.5, 6.9, 7.8], "RPBE": [-0.23, 0.97, 4.1, 5.7, 6.9], "bonds_at_the_saddle": "C–H 1.68 Å", "log10_prefactor": 14.3}, {"step": "Pt(MeCp)(CH3)3* → Pt(MeCp)(CH3)3(g)", "rev-vdW-DF2": [1.46, 1.46, 3.3, 6.0, 7.8], "r²SCAN+rVV10": [1.87, 1.87, -0.9, 2.5, 4.8], "optB88-vdW": [1.49, 1.49, 3.1, 5.8, 7.6], "RPBE": [-0.25, 0.0, 13.0, 13.1, 13.1], "log10_prefactor": 18.9}], "O3*": [{"step": "O3* → O2* + O*", "rev-vdW-DF2": [-1.66, 0.07, 11.7, 11.8, 11.9], "r²SCAN+rVV10": [-1.98, 0.06, 11.8, 11.9, 12.0], "optB88-vdW": [-1.62, 0.09, 11.5, 11.7, 11.8], "RPBE": [-1.3, 0.12, 11.2, 11.4, 11.6], "bonds_at_the_saddle": "O–O 1.45 Å", "log10_prefactor": 12.5}, {"step": "O3* → O3(g)", "rev-vdW-DF2": [1.86, 1.86, -2.6, 0.7, 3.0], "r²SCAN+rVV10": [2.28, 2.28, -7.1, -3.0, -0.1], "optB88-vdW": [1.93, 1.93, -3.4, 0.1, 2.5], "RPBE": [1.02, 1.02, 6.3, 8.1, 9.3], "log10_prefactor": 17.0}], "CH3*": [{"step": "CH3* → CH2* + H*", "values": "as above"}, {"step": "CH3* + O* → CH2* + OH*", "rev-vdW-DF2": [0.12, 1.46, -2.0, 0.5, 2.2], "r²SCAN+rVV10": [0.13, 1.6, -3.4, -0.7, 1.2], "optB88-vdW": [0.19, 1.54, -2.8, -0.2, 1.6], "RPBE": [0.17, 1.55, -2.8, -0.2, 1.6], "bonds_at_the_saddle": "C–H 1.36 Å, H–O 1.22 Å", "log10_prefactor": 13.3}, {"step": "CH3* → CH3(g)", "rev-vdW-DF2": [2.28, 2.28, -7.2, -3.2, -0.5], "r²SCAN+rVV10": [2.24, 2.24, -6.8, -2.9, -0.2], "optB88-vdW": [2.25, 2.25, -6.9, -3.0, -0.3], "RPBE": [1.75, 1.75, -1.6, 1.4, 3.5], "log10_prefactor": 16.8}], "(MeCp)*": [{"step": "(MeCp)* → cyclo[C(CH2)CHCHCHCH]* + H*", "values": "as above"}, {"step": "(MeCp)* + O* → cyclo[C(CH2)CHCHCHCH]* + OH*", "rev-vdW-DF2": [-0.3, 0.87, 4.9, 6.3, 7.2], "r²SCAN+rVV10": [-0.32, 0.95, 4.0, 5.5, 6.6], "optB88-vdW": [-0.28, 0.87, 4.9, 6.2, 7.2], "RPBE": [-0.22, 0.89, 4.6, 6.0, 7.0], "bonds_at_the_saddle": "C–H 1.40 Å, H–O 1.18 Å", "log10_prefactor": 13.9}]}, "the_precursor_alone": {"about": "One dose and purge of the precursor on the clean face at 400 °C, in rev-vdW-DF2's simulation.", "gases_given_off_less_taken_up_per_nm2": {"H2(g)": 12, "Pt(MeCp)(CH3)3(g)": -2.4, "CH4(g)": 0.35, "cyclo[C(CH2)CHCHCHCH](g)": 0.07}, "left_on_each_nm2": {"CCHCHCHC*": 3.4, "CCHCHC*": 1.1}, "one_of_its_routes": "Pt(MeCp)(CH3)3(g) → Pt(s) + CCHCHCHC* + CCHCHC* + 11/2 H2(g)", "steps": [{"step": "Pt(MeCp)(CH3)3(g) → Pt(MeCp)(CH3)3*", "values": "as above"}, {"step": "Pt(MeCp)(CH3)3* → Pt(CH3)3* + (MeCp)*", "values": "as above"}, {"step": "(MeCp)* → cyclo[C(CH2)CHCHCHCH]* + H*", "values": "as above"}, {"step": "cyclo[C(CH2)CHCHCHCH]* → cyclo[C(CH2)CCHCHCH]* + H*", "values": "as above"}, {"step": "cyclo[C(CH2)CCHCHCH]* → cyclo[C(CH)CCHCHCH]* + H*", "values": "as above"}, {"step": "cyclo[C(CH)CCHCHCH]* → CHCCHCHCHC*", "values": "as above"}, {"step": "CHCCHCHCHC* → CCHCHCHC* + CH*", "values": "as above"}, {"step": "Pt(CH3)3* → Pt(CH3)2* + CH3*", "values": "as above"}, {"step": "Pt(CH3)2* → Pt(CH3)* + CH3*", "values": "as above"}, {"step": "Pt(CH3)* → Pt* + CH3*", "values": "as above"}, {"step": "CH3* → CH2* + H*", "times": "3", "values": "as above"}, {"step": "CH2* → CH* + H*", "times": "3", "values": "as above"}, {"step": "CH* → C* + H*", "times": "3", "values": "as above"}, {"step": "CH* + C* → CHC*", "rev-vdW-DF2": [0.85, 1.52, -3.2, -0.4, 1.6], "r²SCAN+rVV10": [1.0, 1.57, -3.8, -0.9, 1.2], "optB88-vdW": [0.84, 1.59, -4.0, -1.1, 1.0], "RPBE": [0.84, 1.65, -4.6, -1.5, 0.6], "bonds_at_the_saddle": "C–C 1.52 Å", "log10_prefactor": 13.0}, {"step": "CHC* + H* → C2H2*", "rev-vdW-DF2": [-0.66, 5.6, 6.9, 7.7], "r²SCAN+rVV10": [-0.5, 0.74, 4.6, 6.0, 7.0], "optB88-vdW": [-0.78, 0.61, 5.9, 7.1, 8.0], "RPBE": [-0.79, 0.6, 6.1, 7.2, 8.0], "bonds_at_the_saddle": "C–H 1.58 Å", "log10_prefactor": 12.5}, {"step": "C2H2* + C* → CHCHC*", "values": "as above"}, {"step": "CHCHC* + C* → CCHCHC*", "rev-vdW-DF2": [-0.48, 1.35, -1.1, 1.4, 3.2], "r²SCAN+rVV10": [-0.31, 1.56, -3.3, -0.5, 1.5], "optB88-vdW": [-0.5, 1.33, -0.9, 1.5, 3.3], "RPBE": [-0.54, 1.31, -0.7, 1.7, 3.4], "bonds_at_the_saddle": "C–C 2.19 Å", "log10_prefactor": 13.3}, {"step": "2 H* → H2*, with no saddle by assumption", "times": "11/2", "values": "as above"}, {"step": "H2* → H2(g)", "times": "11/2", "values": "as above"}, {"step": "Pt* → Pt(s)", "values": "as above"}]}, "by_thermodynamics": {"about": "Each reactant's most favourable overall reaction by itself or with the film, whatever its rate, among the calculated solids and this network's gases, by rev-vdW-DF2's free energy at 300 °C.", "Pt(MeCp)(CH3)3": {"reaction": "Pt(MeCp)(CH3)3(g) → Pt(s) + 5 C(s) + 4 CH4(g)", "electronic energy, and free energy at 200, 300 and 400 °C with each gas at 1 bar, in eV": {"rev-vdW-DF2": [-4.86, -6.52, -6.84, -7.13], "r²SCAN+rVV10": [-4.99, -6.66, -6.97, -7.27], "optB88-vdW": [-4.93, -6.59, -6.9, -7.2], "RPBE": [-4.33, -6.0, -6.31, -6.61]}, "agreement": "The functionals agree on the sign at 300 °C, where they differ by up to 0.66 eV, or 10% of its mean size."}, "O3": {"reaction": "9/4 Pt(s) + O3(g) → 3/4 Pt3O4(s)", "electronic energy, and free energy at 200, 300 and 400 °C with each gas at 1 bar, in eV": {"rev-vdW-DF2": [-4.14, -3.08, -2.87, -2.67], "r²SCAN+rVV10": [-4.86, -3.79, -3.58, -3.38], "optB88-vdW": [-4.56, -3.5, -3.29, -3.09], "RPBE": [-3.02, -1.95, -1.74, -1.54]}, "agreement": "The functionals agree on the sign at 300 °C, where they differ by up to 1.84 eV, or 64% of its mean size."}}, "decomposition_in_the_gas": {"method": "Single points in Gaussian bases in our DFT code, on PBE0-D3(BJ) structures, for the single steps that a search with the learned potential OrbMol-v2 found likeliest. Saddles have transition-state theory's rates, and bonds that break without one a ceiling, from rejoining at every collision. The rates are for 10 Pa of the vapour in 100 Pa of N2, and are forward ones alone, so less is lost where the products rejoin. Surfaces, chains and routes of several steps aren't counted, and can be far faster. Against 5 measured rates of silanes' and aluminium alkyls' eliminations at high pressure, the rates were off by a mean factor of 18.1 in ωB97M-V, 19.8 in PBE0-D3(BJ) and 86.0 in r²SCAN-D4. As free-energy barriers, in ωB97M-V, 8 differences between them of over 0.2 eV (0.68 on average) were 29% off, and 100% had the right sign. So ωB97M-V missed our pass mark (tenfold, with differences under 50% off and 85% right in sign). No transition metal's rate was checked, nor the slowing at low pressure. These rates aren't in the simulation.", "Pt(MeCp)(CH3)3": {"fastest_at_400_°C": "Pt(MeCp)(CH3)3 → Pt(MeCp)(CH3)2 + CH3", "doubts": ["The total lacks Pt(MeCp)(CH3)3 → Pt(MeCp)(CH2)(CH3) + CH4, which has no rate but may be faster."], "log10 of a ceiling on the calculated channels' forward rate per second at 200, 300 and 400 °C": {"ωB97M-V": [-5.0, -0.8, 2.1], "PBE0-D3(BJ)": [-4.4, -0.4, 2.5], "r²SCAN-D4": [-3.2, 0.7, 3.4], "ωB97M(2)": [-6.5, -2.1, 1.0], "CCSD(T)": [-6.0, -1.7, 1.4]}}, "O3": {"fastest_at_400_°C": "O3 → O2 + O", "log10 of a ceiling on the calculated channels' forward rate per second at 200, 300 and 400 °C": {"ωB97M-V": [0.5, 1.8, 2.7], "PBE0-D3(BJ)": [0.5, 1.8, 2.7], "r²SCAN-D4": [-1.4, 0.2, 1.4], "ωB97M(2)": [0.3, 1.6, 2.5], "CCSD(T)": [-1.6, 0.1, 1.3]}}}}, "simulated_growth": {"about": "Simulated every 25 °C. Growth is the metal's atoms a nm² in the last cycle, and counts from 0.15. It's unlimited, as in chemical vapour deposition, if it's over 30 or if a dose of the precursor by itself still deposits over a quarter as much after 200 to 1,900 s of it, on the shared steps, which lack any traps or routes that this cycle's add. That deposit may then still be changing, by tenfold or more. What one reactant deposits otherwise is named at about that share, and etching is a net loss of the metal. Such rates assume an endless supply of gas. Self-limited growth needn't be saturated, since the cycle may clear the residues that stop a reactant by itself. A window is where growth is self-limited, the metal's share of the deposit is within 9 at.% of the film's, the precursor doesn't go on depositing with its residues, and no foreign solid is named. One is named only if it's favoured at the end of every dose (in unlimited growth, of the precursor's), among the elements and the incomplete set of compounds, nearly all binary, that were calculated. The face also has to hold over one atom a nm² of each of its foreign elements, even if only in whole ligands, so a solid may be favoured within a window too. Of several, the one that gains most for each of its atoms is named, though another may be more stable. All four functionals put every checked deposition from a halide, a carbonyl or RuO4 too far uphill, by about half of its enthalpy's mean size, so a lack of growth, or etching, may be false even where they agree.", "doubt": "Its outcome depends on steps whose tops weren't found. The precursor's carbon has no sink in the model's main runs, so any that stays shuts the face, and limits the growth by assumption. A lack of deposition by the precursor alone, or a window's upper end, is therefore no sign that it's stable. In the other limit, if its carbon can also become graphite with no barrier, which may be too easy, the precursor alone first goes on depositing at 425 °C in rev-vdW-DF2. Only bare C atoms and chains become graphite, so any other fragments can jam the face, and delay that by over 100 K. PtO2 leaves as fast as its vapour pressure in the model allows at 425 to 650 °C in rev-vdW-DF2; 625 to 650 °C in r²SCAN+rVV10; 450 to 650 °C in optB88-vdW; 75 to 300 °C in RPBE. That rate is an upper bound, and the pressure can be several powers of ten off, so any etching, onset or end of growth there is unsure. Up to 400 °C the film is etched as PtO2 in only some functionals (100 to 400 °C in RPBE), so that may be their error. At 100 °C that gas's vapour pressure is about 1e-25 Pa in rev-vdW-DF2, 1e-36 Pa in r²SCAN+rVV10, 1e-27 Pa in optB88-vdW and 1e-5 Pa in RPBE. Near or below the simulated amounts of O*, DFT's layers rebuild the face or react, so their saturation is unsure, and a real face may go on reacting.", "rev-vdW-DF2": {"outcomes": {"50 °C": "self-limited growth, with solid PtO2 favoured", "75 to 100 °C": "self-limited growth, with solid Pt3O4 favoured", "125 to 475 °C": "self-limited growth", "500 to 650 °C": "etching"}, "°C": [100, 150, 200, 250, 300, 350, 400], "Pt in a cycle": [1.3, 1.4, 1.8, 2.2, 2.5, 2.5, 2.5], "Pt from the precursor alone, with no sink for its carbon": [0, 0.0052, 0, 0, 0, 0, 0], "Pt from the precursor alone, if its residues can form solids, and its carbon graphite, with no barrier": [0.006, 0.0087, 0, 0, 0, 0, 0.029], "C left in broken ligands by its first dose": [10, 10, 12, 17, 20, 20, 21]}, "r²SCAN+rVV10": {"outcomes": {"50 to 75 °C": "self-limited growth, with solid PtO2 favoured", "100 to 125 °C": "self-limited growth, with solid Pt3O4 favoured", "150 to 650 °C": "self-limited growth"}, "°C": [100, 150, 200, 250, 300, 350, 400], "Pt in a cycle": [1.3, 1.4, 1.8, 2.0, 2.3, 2.4, 2.4], "Pt from the precursor alone, with no sink for its carbon": [0, 0, 0, 0, 0, 0, 0], "Pt from the precursor alone, if its residues can form solids, and its carbon graphite, with no barrier": [0.011, 0.0058, 0, 0, 0, 0, 0], "C left in broken ligands by its first dose": [11, 11, 13, 16, 20, 20, 20]}, "optB88-vdW": {"outcomes": {"50 °C": "self-limited growth, with solid Pt3O4 favoured", "75 °C": "self-limited growth", "100 to 125 °C": "self-limited growth, with solid Pt3O4 favoured", "150 to 500 °C": "self-limited growth", "525 to 650 °C": "etching"}, "°C": [100, 150, 200, 250, 300, 350, 400], "Pt in a cycle": [1.5, 1.7, 2.3, 2.9, 3.9, 3.7, 3.4], "Pt from the precursor alone, with no sink for its carbon": [0.0076, 0.014, 0, 0, 0, 0, 0], "Pt from the precursor alone, if its residues can form solids, and its carbon graphite, with no barrier": [0.0076, 0.015, 0.0089, 0.044, 0.026, 0.029, 1.4], "C left in broken ligands by its first dose": [10, 11, 13, 14, 20, 21, 22]}, "RPBE": {"outcomes": {"50 to 75 °C": "no growth of Pt, with solid Pt3O4 favoured", "100 °C": "etching", "125 °C": "etching, with solid Pt3O4 favoured", "150 to 650 °C": "etching"}, "°C": [100, 150, 200, 250, 300, 350, 400], "Pt in a cycle": [-1.2, -260, -21000, -730000, -4600000, -5800000, -6200000], "Pt from the precursor alone, with no sink for its carbon": [0, 0, 0, 0, 0, 0, 0], "Pt from the precursor alone, if its residues can form solids, and its carbon graphite, with no barrier": [0, 0, 0, 0, 0, 0, 0], "C left in broken ligands by its first dose": [0, 0, 0, 0, 0, 0, 0], "at_75_°C_where_the_cycles_give_no_growth": {"left_on_each_nm2": {"PtO2*": 4.5}}}, "rev-vdW-DF2, if every adsorbate crowds every other": {"50 to 175 °C": "no growth of Pt, with solid PtO2 favoured", "200 °C": "no growth of Pt", "225 to 250 °C": "self-limited growth, with solid C favoured", "275 to 475 °C": "self-limited growth", "500 to 650 °C": "etching"}}, "one_simulated_cycle": {"about": "Cycle 3 of rev-vdW-DF2's simulation at 275 °C, on each nm². Only the largest amounts are given.", "doses": [{"dose": "Pt(MeCp)(CH3)3", "gases_given_off_less_taken_up": {"H2(g)": 8.3, "H2O(g)": 3.8, "Pt(MeCp)(CH3)3(g)": -2.4, "CO2(g)": 0.96, "CH4(g)": 0.82, "CO(g)": 0.14, "cyclo[C(CH2)CHCHCHCH](g)": 0.015}, "left_after_its_purge": {"CCHCHCHC*": 2.5, "CCHCHC*": 1.8, "C*": 0.13}}, {"dose": "O3", "gases_given_off_less_taken_up": {"O2(g)": 5500000, "O3(g)": -3700000, "CO2(g)": 20, "H2O(g)": 5.5}, "left_after_its_purge": {"O*": 5.8}}]}, "simulated_window_up_to_400_°C": {"rev-vdW-DF2": "125 to 400 °C", "r²SCAN+rVV10": "150 to 400 °C", "optB88-vdW": "75 and 150 to 400 °C", "RPBE": "none", "agreement": "The functionals disagree on whether there is one.", "rev-vdW-DF2, if every adsorbate crowds every other": "275 to 400 °C", "rev-vdW-DF2, if the steps whose tops weren't found have no barrier": "75 to 400 °C", "what the precursor's own deposition leaves of each window if its carbon can also become graphite with no barrier": {"rev-vdW-DF2": "125 to 400 °C", "r²SCAN+rVV10": "150 to 400 °C", "optB88-vdW": "75 and 150 to 375 °C"}, "caveat": "Within rev-vdW-DF2's window, a long dose of the precursor by itself favours solid C. It might go on decomposing on that solid, which the model can't show, so a real window may end far lower.", "solids_within_a_cycle": "At 275 °C rev-vdW-DF2 favours solid C after Pt(MeCp)(CH3)3, by 0.96 eV an atom; and PtO2 after O3, by 0.70 eV an atom. The model keeps such atoms on top, for another dose to remove, so a real film may be less pure, or that solid.", "self-limited growth, without the window's other conditions": {"rev-vdW-DF2": "50 to 400 °C", "r²SCAN+rVV10": "50 to 400 °C", "optB88-vdW": "50 to 400 °C", "RPBE": "none"}}}